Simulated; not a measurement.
{"formula": "TiNbCo", "space_group": "Cmcm", "property": "magnetic ground state among collinear orders", "method": {"name": "r²SCAN", "program": "dft", "known_error": "On metals of V to Ni other than oxides and halides in our tests, it told rightly whether a magnet has a net moment or is an antiferromagnet in 82 of 96, made strong magnets' net moments 14% too large on average, and gave moments to 13 of 22 that have no magnetic order. Its competing phases and elements may have used any of our builds. Put on one zero, their energies agreed within 0.13 meV per atom in nine of ten, but about one magnetic run in fifty ended in another state."}, "notes": ["The moments are spins alone, and a site's is that within a sphere whose radius is about 0.4 of its atom's shortest bond.", "The polarisation is averaged over about 0.1 eV.", "Moments that are too large can reverse the polarisation's sign, as they do in iron.", "r²SCAN puts the magnetic metals Cr, Fe and Co too low in energy beside many of their compounds, so one that has been made can seem unstable, most of all where that element is among its competing phases.", "In our tests r²SCAN made most magnetic metals' net moments too large, a few by over half. A weak moment can be several times too large, and even a large one may not be real."], "caution": "Some of these results are doubtful; see the notes after them.", "structure": {"cell": {"a": 4.307, "b": 9.875, "c": 4.293}, "sites": [["Ti", "4c", 0, 0.095, 0.25], ["Nb", "4c", 0, 0.4071, 0.25], ["Co", "4c", 0, 0.7507, 0.25]], "relaxed_in": "r²SCAN", "starting_structure": "a calculated one from the Alexandria database"}, "values": {"magnetic_order": "ferromagnetic", "kind_of_order_is_decided_in_this_method": true, "net_moment_μB_per_formula_unit": 0.91, "magnetisation_T": 0.23, "site_moments_μB": {"Ti": -0.25, "Nb": -0.05, "Co": 1.49}, "spin_polarisation_at_fermi_level_percent": 16, "list_of_orders": [{"order": "parallel spins", "energy_meV_per_magnetic_atom": 0}, {"order": "spins opposed in none of the Co–Co pairs at 3.04 Å, none at 4.30 Å and half at 5.38 Å", "energy_meV_per_magnetic_atom": 19.2}, {"order": "spins opposed in none of the Co–Co pairs at 3.04 Å, none at 4.30 Å and all at 5.38 Å", "energy_meV_per_magnetic_atom": 36}, {"order": "spins opposed in half of the Co–Co pairs at 3.04 Å, all at 4.30 Å and half at 5.38 Å", "energy_meV_per_magnetic_atom": 57}, {"order": "spins opposed in all of the Co–Co pairs at 3.04 Å, none at 4.30 Å and half at 5.38 Å", "energy_meV_per_magnetic_atom": 78}]}, "ground_state": {"method": "r²SCAN", "program": "dft", "energy_above_hull_meV_per_atom": 104}, "notes_on_the_results": {"notes": ["By their coarse meshes of k-points, the list's energies can be several meV off.", "This is the lowest state found from 11 collinear starts. The list's distances and energies, per Co, are from rougher runs with fewer k-points, on the structure relaxed from parallel spins. With the two compared states relaxed and with the full k-points, the best other state of short period (spins opposed in none of the pairs at 3.04 Å, none at 4.30 Å and all at 5.38 Å) lies 33 meV per Co higher. An order that turns over less often, as with two layers up and two down, or unevenly, as with one spin in four, lies closer to parallel spins, at +18.0 meV per Co with the full k-points, but isn't counted as the best other state. The list leaves out further states, from +72 up."]}}